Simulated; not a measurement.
{"formula": "Ag2PuBr6", "space_group": "P2_1/c", "property": "refractive index and optical absorption", "method": {"name": "r²SCAN+rVV10 by independent particles, moved to HSE06's gap, without excitons, local fields, phonons or spin–orbit coupling", "program": "dft", "known_error": "We have no test on magnets, and in our tests on 54 other crystals with direct gaps over 1.2 eV, it missed the refractive index measured below the gap by 3% on average."}, "notes": ["Spin–orbit coupling, which is left out, splits a partly filled f shell, and may change the gap and this spectrum markedly.", "The onsets share the error of HSE06's gap. We have no test on such magnets, and in our tests on four magnetic dioxides of actinides HSE06 missed the measured gap by 0.3 eV on average.", "Coordinates of k are in the reciprocal axes of the conventional cell.", "The remaining notes are on the crystal's structure and ground state.", "A partly filled 5f shell has several states in r²SCAN, and a calculation can end in one that is up to 0.1 eV per atom above the lowest, with another gap and another ranking of the magnetic orders.", "r²SCAN puts the filled 5f levels of plutonium too high and the empty ones too low, so the real gap may be much wider than r²SCAN's, as it was by 1.5 to 2 eV in our tests of three dioxides.", "The ground state's two gaps alone don't show whether spin–orbit coupling has inverted the bands.", "r²SCAN+rVV10 can choose the wrong magnetic order, or give one to a crystal that really has none."], "caution": "Some of these results are doubtful; see the notes after them.", "values": {"refractive_index_at_long_wavelengths": 2.45, "electronic_permittivity": 6.01, "refractive_index_at_589_nm": 2.02, "refractive_index_at_589_nm_by_polarisation": {"along b": 1.92, "at 24° from a": 1.99, "at 56° from c": 2.16}, "birefringence_at_long_wavelengths": 0.479, "birefringence_at_589_nm": 0.241, "abbe_number": null, "onset_of_direct_absorption_at_1_per_μm_eV": 1.06, "onset_above_band_gap_eV": 0.07, "onset_of_direct_absorption_at_10_per_μm_eV": 1.11, "direct_absorption_at_589_nm_per_μm": 5.8, "efficiency_of_an_ideal_solar_cell_0.5_μm_thick_by_direct_absorption_percent": 28.9}, "structure": {"cell": {"a": 6.619, "b": 7.371, "c": 12.543, "beta": 122.51}, "sites": [["Ag", "4e", 0.3189, 0.1326, 0.8363], ["Pu", "2a", 0, 0, 0], ["Br", "4e", 0.1001, 0.1732, 0.4329], ["Br", "4e", 0.2388, 0.7002, 0.4134], ["Br", "4e", 0.4061, 0.044, 0.2432]], "relaxed_in": "r²SCAN+rVV10", "starting_structure": "a calculated one from the Alexandria database"}, "ground_state": {"method": "r²SCAN+rVV10", "program": "dft", "energy_above_hull_meV_per_atom": 19, "magnetic_order": "ferromagnetic"}, "notes_on_the_results": {"notes": ["Every transition is moved up by 0.87 eV, which makes the least direct gap 1.06 eV, as in HSE06. The band gap in HSE06 is 0.99 eV, and without phonons nothing is absorbed between the two.", "The transition across r²SCAN+rVV10's least direct gap, at a point near k = (0, 0.22, 0), is weak: its Kane energy 2|p|²/m is 0.03 eV, as a mean over polarisations. No transition at that point up to 3.0 eV higher has a mean Kane energy of 1 eV. But absorption is strong just above that gap, so the transition across the least direct gap doesn't describe the edge.", "Some polarisation reaches 1 per μm at 1.06 eV, and at 1.21 eV all of them do, a spread of 0.14 eV. The first polarisation lies along b and the last at 61° from c, 90° apart.", "Up to 8 eV, the mean ε₂, smoothed by 0.1 eV, has peaks of 5.7 at 1.2 eV, 1.9 at 3.9 eV and 3.9 at 5.7 eV.", "Light of 589 nm lies above the direct gap, so the index there is the real part of a complex one, which we haven't tested and which can change fast with the wavelength. The mean index rises by 0.1305 from 656 to 486 nm, for an Abbe number of 7.8, which doesn't count, since the crystal absorbs at or near those wavelengths.", "Sunlight (AM1.5G) offers 48.8 mA/cm² above the band gap of 0.99 eV, of which a film 500 nm thick on a mirror, with no reflection at its front, absorbs 44.9 by direct transitions. With only the radiative loss of a perfect absorber with that gap, a film's efficiency would be 28.9%. That is as uncertain as the absorption near the edge.", "The shift exceeds the gap that it corrects, so the strength of the absorption near the edge is uncertain. Where that absorption is strong, the index is uncertain too, even at long wavelengths. In a magnet one shift for all transitions is crude, and those within an ion's own shell, which colour many such crystals, are missing. With Pu, spin–orbit coupling could lower the edge by anything from almost nothing to about 1.2 eV, and no value from this spectrum is corrected for that. If p, d or f levels of Pu form a band edge, spin–orbit coupling mixes them, which can brighten a weak or forbidden transition, though not one that parity forbids, and can shrink the spread between polarisations. r²SCAN+rVV10 misplaces the f levels of Pu, so the transitions from or to them are unreliable.", "The remaining notes are on the crystal's structure and ground state.", "The crystal's relaxation moved far from the starting structure.", "The crystal's strongest bonds, judged by their lengths, formed chains before its relaxation, and now form a three-dimensional network.", "The ground state's moments on plutonium are the spins alone, without the orbital moments that spin–orbit coupling brings. The real moments on plutonium, and their order, may be quite different, or they may vanish."]}, "run_times": {"this_property": ["HSE06 single point with band energies (18 atoms, 18 k-points, bands at 10 k-points, spin-polarised): 20 min on 16 vCPUs (AMD EPYC).", "HSE06 single point with band energies (18 atoms, 18 k-points, bands at 10 k-points, spin-polarised): 19 min on 32 vCPUs (Intel Xeon).", "PBEsol+U single point, 3 runs (18 atoms, 6 k-points, spin-polarised): 28 s to 2.3 min each on 4 vCPUs, summing to 3.4 min.", "PBEsol+U search for the lowest filling of the orbitals (18 atoms, 6 k-points, spin-polarised, light settings): 6.3 min on 4 vCPUs (Intel Xeon).", "r²SCAN+rVV10 single point with independent-particle optics, with its SCF unconverged, 2 runs (18 atoms, 96 k-points, 116 empty bands, spin-polarised): 4.0 to 6.2 min each on 16 vCPUs (AMD EPYC).", "r²SCAN+rVV10 single point with independent-particle optics (18 atoms, 96 k-points, 116 empty bands, k·p interpolation between the k-points, spin-polarised): 13 min on 32 vCPUs (Intel Xeon).", "r²SCAN+rVV10 single point with independent-particle optics (18 atoms, 96 k-points, 1 k-point for the optics, 48 empty bands, spin-polarised): 5.7 min on 16 vCPUs (AMD EPYC).", "Together these used 27 vCPU-hours."]}}